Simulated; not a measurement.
{"formula": "Be2(BO3)I", "space_group": "R-3c", "property": "spin–orbit splittings at the band edges", "method": {"name": "r²SCAN with spin–orbit coupling", "program": "dft", "known_error": "In our tests on 11 semiconductors with no atom heavier than tellurium, r²SCAN's split-off energies were typically 5% under the measured ones (in Carrier and Wei, arXiv:cond-mat/0403409), while its gaps are usually too narrow, and its spin splittings have had only one test against measurement (Sakano et al., arXiv:1205.3005)."}, "notes": ["The bands, and so the gap, were made self-consistent with spin–orbit coupling, with no atom moved.", "The crystal has an inversion, which with time reversal keeps every level twofold, so no band's spins are split.", "The remaining notes are on the crystal's structure and ground state.", "The gap in r²SCAN is typically 20 to 30% too narrow, by our tests.", "With spin–orbit coupling a gap in r²SCAN is usually too narrow, so it needn't be nearer the real one than the gap without."], "values": {"r²SCAN_gap_without_the_coupling_eV": 4.42, "r²SCAN_gap_with_the_coupling_eV": 4.08, "valence_top_at": "Γ", "conduction_bottom_at": "Γ", "valence_spin_splitting_meV": 0, "valence_spin_splitting_coefficient_α_eV_Å": 0, "conduction_spin_splitting_meV": 0, "conduction_spin_splitting_coefficient_α_eV_Å": 0}, "structure": {"cell": {"a": 4.448, "c": 35.787}, "sites": [["Be", "12c", 0, 0, 0.0713], ["B", "6a", 0, 0, 0.25], ["O", "18e", 0.3086, 0, 0.25], ["I", "6b", 0, 0, 0]], "relaxed_in": "r²SCAN", "starting_structure": "a guess, made by putting other elements into another crystal's structure, and relaxing or resizing it with learned potentials"}, "ground_state": {"method": "r²SCAN", "program": "dft", "energy_above_hull_meV_per_atom": 0, "magnetic_order": "none"}, "notes_on_the_results": {"notes": ["Without the coupling, neither edge is a threefold level that lies clear of the other bands, so no split-off energy is given."]}, "run_times": {"this_property": ["r²SCAN+SOC single point with band energies (14 atoms, 50 k-points, with a search for the band edges over many further k-points): 12 s on 16 vCPUs (Intel Xeon)."]}}